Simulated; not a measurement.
{"formula": "Zr3Al2O", "space_group": "P4_132", "property": "orbital make-up of the electronic states", "method": {"name": "r²SCAN, with Löwdin's projections of the states", "program": "our DFT code", "known_error": "In our tests on 61 crystals, our DFT code and VASP agreed within 0.05 eV on a centre and 1 point on a share nine times in ten, but another choice of orbitals often changes a share by 10 to 60% of itself, and typically moves a centre by 0.1 eV, or by 0.3 for an early metal's d and 0.7 for a metal's p."}, "notes": ["Our DFT code projects the states on free atoms' orbitals, made orthogonal by Löwdin's method, and our own script averages over energy, so counts and shares are approximate.", "A shell's centre is the mean energy of the middle 80% of its filled states, over all its element's atoms, and its marks are the means around their 10% and 90% points. Its count includes its share of the bonds, so a formally empty shell has one too.", "What a shell has below the lowest energy that is counted, as in the 2s bands of N, O and F, is left out, so its count can be short.", "Energies are from the Fermi level, and states are counted down to −12 eV. A shell may have gaps between its marks, so its centre is a mean and needn't be a level. Weight in a distant band can pull a mark far out, and the centre too.", "Densities of states are of both spins, and are converged to about 5%, except beside narrow peaks and in dips. Those at the Fermi level are averaged over about 0.1 eV, so beside a steep edge they take in its tail.", "The rest of the states lies in shells that aren't named, such as most elements' outer s, or in no orbital, as between the atoms. Most metals' empty p shells aren't projected on, so their neighbours' counts and shares take in part of that weight."], "values": {"filled_shells": {"Zr 4d": {"electrons_per_atom": 3.0, "centre_eV": -1.89, "lower_mark_eV": -6.3, "upper_mark_eV": -0.3}, "Al 3p": {"electrons_per_atom": 2.3, "centre_eV": -2.73, "lower_mark_eV": -6.1, "upper_mark_eV": -0.8}, "O 2p": {"electrons_per_atom": 4.8, "centre_eV": -6.58, "lower_mark_eV": -7.4, "upper_mark_eV": -5.4}}, "states_at_the_fermi_level_per_eV_per_atom": 0.3, "mean_states_per_eV_per_atom_in_ranges_from_the_fermi_level": {"−1.5 to 0 eV": 0.67, "−0.3 to 0 eV": 0.57, "0 to 0.3 eV": 0.34, "0 to 1.5 eV": 0.42}, "shares_at_the_fermi_level_percent": {"Zr 4d": 77, "Al 3p": 13, "O 2p": 2, "the rest": 8}, "states_at_the_fermi_level_per_eV_per_atom_of_its_element": {"Zr 4d": 0.47, "Al 3p": 0.12, "O 2p": 0.034}}, "structure": {"cell": {"a": 7.368}, "sites": [["Zr", "12d", 0.125, 0.2055, 0.4555], ["Al", "8c", 0.0722, 0.0722, 0.0722], ["O", "4a", 0.375, 0.375, 0.375]], "relaxed_in": "r²SCAN", "starting_structure": "a calculated one from the Alexandria database"}, "ground_state": {"method": "r²SCAN", "program": "our DFT code", "energy_above_hull_meV_per_atom": 4, "magnetic_order": "none"}, "notes_on_the_results": {"notes": ["Within 1.5 eV of the Fermi level the density of states, per eV and atom and averaged over about 0.1 eV, is highest (1.06) at −0.70 eV. It stays above half of that from −1.23 to −0.12 eV. Within 1.5 eV of the Fermi level it is lowest (0.13) at −1.40 eV."]}, "run_times": {"this_property": ["Our DFT code, r²SCAN single point with density of states (24 atoms, 5×5×5 k-mesh, 9×9×9 k-mesh for the density of states): 41 s on 16 vCPUs (AMD EPYC)."]}}